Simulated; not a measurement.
{"formula": "AgScO2", "space_group": "R-3m", "property": "point defect", "of": {"defect": "Mn on Sc's site"}, "method": {"name": "DD-RSH-CAM supercell at one k-point, with the atoms held where r²SCAN left them after a search in PBEsol, and corrected for its size", "program": "VASP 6.6.1, with our DFT code for the band gap and the permittivities, and pydefect 0.10.1 for the correction", "known_error": "Only four levels of V to Ni in semiconductors were checked, which were 0.5 eV from measured ones on average and up to 1.2."}, "notes": ["Charges from +4 to −2 were calculated, in a supercell of 64 atoms whose images lie 9.7 Å apart. There, at one mean-value k-point, away from Γ, VASP relaxed 37 defect structures with PBEsol, and then, with r²SCAN, the best at each charge that the defect held. A relaxation stops, often at its first step in the second functional, once it is predicted to gain under 4 meV more in the first or 8 meV in the second, and that gain is counted. One that runs out of steps may have up to 50 meV left. The size correction (after Kumagai and Oba) uses a static permittivity of 8.4 to 14.1 by axis.", "VASP then ran DD-RSH-CAM on six of the defect's structures and on the perfect cell, with the atoms held. Those are the states that were stable in r²SCAN or might become so, with any other spin that lay lowest in PBEsol but that neither of the two could hold, and the hybrid hasn't tested any other charge. The valence-band top is the perfect cell's highest level, moved by r²SCAN's step from its k-point to the true top, and the gap of 4.2 eV is DD-RSH-CAM's by our DFT code. DD-RSH-CAM's share of exact exchange falls from 100% at short range to 19% at long range, which is the inverse of the crystal's electronic permittivity, and is half way between at 0.3 Å.", "Where Mn has a partly filled d or f shell, its levels are less sure, since its structures and spins come from semilocal functionals, and a hybrid too can misplace such a shell.", "Only the nearest neighbours are listed, so longer bonds may be left out.", "In our tests on nine oxides of Zn, Cd or main-group metals, DD-RSH-CAM's gap was always wider than the measured one, by 0.7 eV on average. So this gap may be too wide, and levels may lie nearer one edge or both than is given.", "The remaining notes are on the crystal's structure and ground state.", "r²SCAN puts Cu's and Ag's filled d levels too high, so such a compound's gap is typically 0.8 to 1.5 eV too narrow, and can close."], "values": {"host_band_gap_eV": 4.24, "stable_charges": [1, 0, -1], "transition_levels": [{"charges": "+1/0", "above_valence_band_eV": 1.05, "below_conduction_band_eV": 3.2}, {"charges": "0/-1", "above_valence_band_eV": 2.26, "below_conduction_band_eV": 1.98}]}, "structure": {"cell": {"a": 3.204, "c": 18.604}, "sites": [["Ag", "3a", 0, 0, 0], ["Sc", "3b", 0, 0, 0.5], ["O", "6c", 0, 0, 0.1116]], "relaxed_in": "r²SCAN", "starting_structure": "a calculated one from the Materials Project"}, "ground_state": {"method": "r²SCAN", "program": "our DFT code", "energy_above_hull_meV_per_atom": 0, "magnetic_order": "none"}, "notes_on_the_results": {"notes": ["As the Fermi level rises through the gap, the defect's charge goes from +1 to 0, then −1. (+1/0) lies 1.05 eV above the valence-band top and 3.20 eV below the conduction-band bottom. (0/−1) lies 2.26 eV above the valence-band top and 1.98 eV below the conduction-band bottom.", "Counting from the valence-band top, the study from r²SCAN's energies, in HSE06's gap of 3.5 eV, has (+1/0) at 1.75 eV; (0/−1) at 2.41 eV. That puts (+1/0) 1.77 eV and (0/−1) 1.10 eV below HSE06's conduction-band bottom.", "At a charge of +1, with three unpaired electrons and 86% of the atoms' spin on one Mn, it has 6 O at 1.95 Å, where Sc had 6 O at 2.11 Å. At a charge of 0, with four unpaired electrons and 94% of the atoms' spin on one Mn, it has 6 O at 1.97 to 2.22 Å, where Sc had 6 O at 2.11 Å. At a charge of −1, with five unpaired electrons and 96% of the atoms' spin on one Mn, it has 6 O at 2.17 Å, where Sc had 6 O at 2.11 Å.", "In DD-RSH-CAM some of the charge is in a band at a charge of +2 and −2, so those are left out.", "These further numbers aren't settled. A state at a charge of +2 isn't counted, since some of the charge is in a band. A state at a charge of +4 isn't counted, since a carrier is held only weakly or loosely, and a distortion that wasn't calculated might trap it. If they are counted, then by DD-RSH-CAM's own states, at +4, +2, +1, 0, −1 and −2, (+2/+1) lies 0.05 eV above the valence-band top, and the uncounted state at a charge of +4 misses being stable by 0.59 eV. The energy of so spread a hole depends on the cell. At its one k-point, the perfect crystal's highest filled level lies 0.14 eV below the valence-band top, and the hole gains up to 0.35 eV by exchange with itself."]}, "run_times": {"this_property": ["Our DFT code, r²SCAN DFPT permittivity and Born charges with their ground state (4 atoms, 196 k-points, further k-points of its own for the field's response): 12 s on 4 vCPUs (AMD EPYC).", "Our DFT code, RPA@r²SCAN dielectric matrix at one q-point with its ground state (4 atoms, 16 k-points, 495 empty bands, 150 eV screening cutoff): 4 s on 4 vCPUs (AMD EPYC).", "Our DFT code, DD-RSH-CAM single point (4 atoms, 196 k-points): 16 s on 16 vCPUs (AMD EPYC).", "Our DFT code, DD-RSH-CAM's screened stand-in single point with band energies, 2 runs (4 atoms, 196 k-points): 18 s (bands at 1 k-point) and 23 s (bands at 2 k-points) on 16 vCPUs (AMD EPYC).", "Our DFT code, r²SCAN single point (4 atoms, 196 k-points): 5 s on 4 vCPUs (AMD EPYC).", "Our DFT code, HSE06 single point with band energies, 2 runs (4 atoms, 196 k-points): 13 s (bands at 1 k-point) and 21 s (bands at 2 k-points) on 16 vCPUs (AMD EPYC).", "Our DFT code, r²SCAN single point with band energies (4 atoms, 432 k-points, bands at 4 k-points): 6 s on 4 vCPUs (AMD EPYC).", "Our DFT code, r²SCAN DFPT Γ-point phonons, permittivity and Born charges with their ground state (4 atoms, 196 k-points, further k-points of its own for the field's response): 20 s on 4 vCPUs (AMD EPYC).", "pydefect, finite-size charge corrections, 44 runs: 2 to 4 s each on 4 vCPUs (AMD EPYC), summing to 2.2 min.", "Its runs, timed or not, include those on the perfect crystal, and the semilocal search for the defect's structures."]}}